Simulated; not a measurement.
{"formula": "CdBeS2", "space_group": "Pmc2_1", "property": "a calculation that gave no result", "of": {"calculation": "a search for hops in a learned potential", "settings": {"ion": "S", "by": "interstitial"}}, "method": {"name": "a search for hops in a learned potential, for the crystal as relaxed in r²SCAN", "program": "UPET 0.3.1, and the DFT code"}, "notes": ["The remaining notes are on the crystal's structure and ground state.", "The gap in r²SCAN is typically 20 to 30% too narrow, by our tests."], "structure": {"cell": {"a": 3.695, "b": 6.698, "c": 6.224}, "sites": [["Cd", "2a", 0, 0.1755, 0], ["Be", "2b", 0.5, 0.3453, 0.4942], ["S", "2a", 0, 0.193, 0.4058], ["S", "2b", 0.5, 0.3787, 0.8335]], "relaxed_in": "r²SCAN", "starting_structure": "a calculated one from the Alexandria database"}, "ground_state": {"method": "r²SCAN", "program": "dft", "energy_above_hull_meV_per_atom": 63, "magnetic_order": "none"}, "notes_on_the_results": {"notes": ["No barrier is given for interstitial S, since the learned potential PET-MAD lets the extra S bond to another, as a neutral atom would and an ion wouldn't, so it may have missed the ion's own hops. So DFT had no sound path to calculate. The search ran in the learned potential PET-MAD, in a supercell of 48 atoms that repeats every 9.1 Å, with the crystal's lattice held. The interstitial and its saddles were then relaxed again in a cell of 288 atoms (17.4 Å), whose energies are given. The potential has no notion of charge. The interstitial is a pair of S atoms 2.14 Å apart that share one S1 site. Energies are counted from the interstitial's lowest form. The lowest hops are one in which 3 atoms move together, by 1.56, 1.20 and 1.20 Å, with its saddle at 0.67 eV; one in which 3 atoms move together, by 3.49, 1.20 and 1.20 Å, at 1.47 eV; one in which 4 atoms move, but not in step, by 3.46, 3.43, 1.20 and 1.20 Å, at 1.68 eV; one in which 4 atoms move, but not in step, by 3.83, 3.46, 1.20 and 1.20 Å, at 2.13 eV; one in which 3 atoms move, but not in step, by 6.22, 1.20 and 1.20 Å, at 2.14 eV. Of 19 candidate hops, 7 were followed to a saddle, and 2 of those proved to be several hops in a row. The search dropped 1 of the 19 beforehand, for lying over about 5 eV halfway or for sliding to another resting place. As the potential relaxes them, without DFT, the hops that it followed to a saddle cross the crystal along a at 0.67 eV. That figure doesn't count as a value. Every barrier, place, length and energy here, but the perfect crystal's, comes from structures that the learned potential relaxed and DFT didn't. In the supercell the potential has 0.72 eV for the saddle that limits its own easiest path, and on the same structures, with no atom moved, a second potential, PET-OMat, has 0.67 eV."]}, "run_times": {"this_calculation": ["The learned potential PET-MAD, relaxations and nudged elastic bands for an interstitial's hops, then single points of the smaller cell in PET-OMat (49 atoms, at least 7 paths, minima and saddles relaxed again with 289 atoms): 48 min on 16 vCPUs (Intel Xeon)."]}}